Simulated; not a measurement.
{"formula": "BaAg2SnS4", "space_group": "I222", "property": "relaxed structure and ground state", "method": {"name": "B3LYP", "program": "dft", "in_general": "The crystal is relaxed with density functional theory in a plane-wave PAW code, using B3LYP, a hybrid functional that was fitted to molecules, with a fifth of exact exchange, with spin. DFT starts from a learned potential's guess (PET-MAD or PET-OMat) where that lies near the starting structure, and from the starting structure too where the guess goes far. A few collinear magnetic orders are tried wherever a moment survives, and the relaxation keeps the starting symmetry unless such an order lowers it. All this is at 0 K, for perfectly ordered crystals, without zero-point energy, spin–orbit coupling, a Hubbard U or long-range dispersion forces. Here r²SCAN relaxes each crystal first and searches its magnetic orders. B3LYP then relaxes it again on a coarser k-mesh, and its energy is corrected to the usual mesh by the change that r²SCAN shows between the two. In HSE06, where we tested it, that leaves an error of about 2 meV per atom in an insulator, and up to 20 in a metal. Where both functionals give a crystal no moments and a gap of over 0.15 eV, and r²SCAN shows that the coarser mesh displaces its structure, that is corrected in the same way."}, "values": {"volume_Å3_per_atom": 27.55, "density_g_per_cm3": 4.52, "formation_energy_eV_per_atom": -0.929, "band_gap_eV": 1.85, "least_direct_gap_eV": 2.61, "magnetic_order": "none"}, "structure": {"cell": {"a": 6.939, "b": 7.537, "c": 8.429}, "sites": [["Ag", "4i", 0, 0, 0.3115], ["Ba", "2b", 0.5, 0, 0], ["Sn", "2d", 0, 0.5, 0], ["S", "8k", 0.2028, 0.3179, 0.1689]], "relaxed_in": "B3LYP", "starting_structure": "a measured one from the Crystallography Open Database", "before_relaxation": {"space_group": "I222", "cell": {"a": 6.854, "b": 7.127, "c": 8.117}, "sites": [["Ag", "4i", 0, 0, 0.2959], ["Ba", "2b", 0.5, 0, 0], ["Sn", "2d", 0, 0.5, 0], ["S", "8k", 0.2016, 0.3057, 0.1681]]}}, "measured": ["Measured at an unlisted temperature: a = 6.854 Å, b = 7.127 Å and c = 8.117 Å (Teske and Vetter, Zeitschrift für anorganische und allgemeine Chemie 427, 200, 1976; COD 1509717). The relaxed volume is 11.2% larger. In the measured cell, the relaxed fractional coordinates put every atom within 0.13 Å of its measured place."], "notes_on_the_results": {"notes": ["Relaxed BaAg₂SnS₄: space group I222, 8 atoms in the primitive cell, 27.55 Å³ per atom, 4.52 g/cm³", "Neighbours: Ag has 4 S (2 at 2.48 and 2 at 3.03 Å, the nearest two 172° apart) and 1 Ag at 3.18 Å [AgS₄, with angles of 89, 94, 133 and 172°]. Ba has 8 S (4 at 3.41 and 4 at 3.47 Å) [BaS₈ triangular dodecahedron]. Sn has 4 S at 2.43 Å [SnS₄ tetrahedron]. S has 1 Sn at 2.43 Å, 2 Ag at 2.48 and 3.03 Å and 2 Ba at 3.41 and 3.47 Å. The shortest Ag–Sn distance is 3.82 Å.", "DFT ends in this structure both from the starting structure and from a learned potential's guess.", "Formation energy: −0.929 eV per atom, from fcc Ag (space group Fm-3m), bcc Ba (space group Im-3m), grey Sn (space group Fd-3m) and orthorhombic S₈ (space group Fddd).", "Magnetism: no moments. No lower state with moments came from a search in r²SCAN, or from a start with high spins in B3LYP.", "r²SCAN had relaxed the crystal to 25.39 Å³ per atom.", "Band gap (B3LYP): 1.85 eV, indirect, from the zone-boundary point k = (0, 0, 1) to Γ. The least direct gap is 2.61 eV, at the zone-boundary point k = (0, 0, 1). On this structure r²SCAN's gap is 0.93 eV, and its least direct gap is 1.57 eV. Here k is in the reciprocal axes of the conventional cell."]}, "run_times": {"this_calculation": ["r²SCAN single point, 7 runs (8 atoms): from 5 s (45 k-points) to 13 s (6×6×6 k-mesh) on 4 vCPUs, summing to 75 s.", "r²SCAN relaxation, 2 runs (8 atoms): 13 s (96 k-points, 4 steps) and 13 s (4×4×4 k-mesh, 5 steps) on 4 vCPUs (AMD EPYC).", "B3LYP single point, 3 runs (8 atoms): from 13 s (4×4×4 k-mesh) to 52 s (45 k-points) on 16 vCPUs, summing to 88 s.", "B3LYP single point, 2 runs (8 atoms, 45 k-points): 23 s and 49 s (spin-polarised) on 16 vCPUs (AMD EPYC).", "PBEsol+U single point (8 atoms, 16 k-points, spin-polarised): 8 s on 4 vCPUs (Intel Xeon).", "B3LYP relaxation (8 atoms, 45 k-points, 6 steps): 36 s on 16 vCPUs (AMD EPYC).", "r²SCAN single point with band energies, 2 runs (8 atoms, 108 k-points): 11 s (bands at 8 k-points) and 21 s (bands at 95 k-points) on 4 vCPUs.", "Together these used 62 vCPU-minutes."]}}